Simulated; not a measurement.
{"title": "Electromigration barriers: the Al adatom on Al3Sc(211)", "crystal": {"formula": "Al3Sc", "structure": "L12", "space group": "Pm-3m (221)", "r²SCAN conventional cell's edges in Å, and its angles": [4.087, 4.087, 4.087, 90.0, 90.0, 90.0]}, "face": "An ideal cut, bare and relaxed, with no search for a reconstruction or segregation. It has Al and Sc outermost. Of this plane's 2 ideal cuts it's the lowest in r²SCAN, at the exact composition. Those cuts are all between whole layers. A face with only part of its top layer wasn't among them, and can be lower.", "method": "Plane-wave PAW DFT, in a periodic slab of 96 atoms, 9.2 Å thick, with its lowest layers held, about 15 Å of vacuum and a dipole correction, at the perfect crystal's lattice at 0 K, with no spin–orbit coupling or zero-point energy. The learned potential PET-MAD proposed the starting structures, and gives none of the values. Structures and vibrations are r²SCAN's, without spin, with 0.25 eV of Gaussian smearing and k-points about 0.23 Å⁻¹ apart. Energies are single points on an interpolated mesh that is twice as fine, extrapolated from 0.15 eV of smearing to none, each with a search for lower electronic and magnetic states at 0.23 Å⁻¹. PBEsol and RPBE take those structures, scaled to their own volumes of the crystal. The smooth cutoff's middle is 360 eV in r²SCAN and 360 eV in the others. The vibrations of form 2, the saddle of hop 3 and the saddle of hop 4 were run separately, in 10 minutes on an H100, and aren't among its listed runs.", "lab_check": "This method missed its lab check. The main method differed from 11 measured barriers of a metal's own adatom, on faces of Al, Cu, Ir, Rh and W, by 22% on average (9 too high), and gave no value for 1 more. Our limit for passing is 20%. Vacancies, formation energies and compounds' faces are unchecked.", "our_tests": "In r²SCAN, on pure metals, larger slabs moved 47 defects' easiest barriers on average by 5% of their mean size (0.29 eV at most, and 8 by over 10%), their formation energies by 10% (0.22 eV, and 22), and 39 activation energies by 4% (0.28 eV, and 7). Denser k-points moved barriers and activation energies by under 1% on average, and δD's prefactor by up to twofold. Compounds' faces weren't tested so. A search can miss a lower form or route. ", "about": "As this defect travels it carries 1 Al atom with it. A migration barrier is the highest saddle of the lowest route found on which the defect advances without end, over the lowest form that has the same atoms, which needn't lie on that route. How much it carries depends on its number too, so the activation energy adds its formation energy, with atoms taken from or given to the bulk. That is an effective energy at 300 °C, with the chemical potentials that the bulk's single defects set at the exact composition. δD is its number per area in equilibrium, with its vibrations' entropy, times its diffusion coefficient and an atom's volume, on a terrace with no steps or thermal expansion. Neither δD nor the activation energy is given where it forms for under 0.15 eV in this slab, since a face with so cheap a defect wouldn't stay as it was cut. Rates are from classical harmonic transition-state theory, with the forms in equilibrium with each other, and are poor for barriers under about 0.15 eV. All methods use r²SCAN's vibrations of all the free atoms, in which any mode under 1.0 THz counts as that, but for a saddle's unstable one. Diffusion is that of a walk on the listed hops. A hop with no prefactor of its own takes that of r²SCAN's limiting one, and a form with no vibrations of its own takes the entropy of r²SCAN's lowest. The walk's count of parallel paths can be threefold off. The temperatures stand for a working chip, an accelerated test and the hottest step in making its wiring, at zero pressure. The current's force isn't calculated here. Lengths are in Å, volumes in Å³, charges in e and moments in μB. Bader charges are rough, and are left out where the program found their basins unstable.", "search": {"about": "The potential tried the extra atom's hops, alone and in exchange with a neighbour. The defect could have at most two further misplaced atoms or empty sites, within about 5 Å, and no deeper than 1.6 Å. It sought no saddle over 7 eV. r²SCAN screened the likely hops by single points, and refined the lowest routes by climbing-image elastic bands.", "on the potential": {"forms": 10, "elastic bands": 97}, "in r²SCAN": {"single points": 18, "relaxations": 5, "elastic bands": 7}}, "supercell": [[11.5588, -7.0783, 0.0], [11.5588, 7.0783, 0.0], [0.0, 0.0, 24.0]], "top layers of the clean face, in r²SCAN": {"Al": {"mean Bader charge": -0.49}, "Sc": {"mean Bader charge": 1.32}}, "forms, with energies over each method's lowest": [{"form": 1, "energy, eV": {"r²SCAN": 0.0, "PBEsol": 0.0, "RPBE": 0.0}, "in r²SCAN": {"parts": [{"part": "Al adatom", "height over the top": 0.52, "straight beneath": "no atom", "neighbours": {"Al": "1 at 2.58, 2 at 2.63", "Sc": "1 at 3.04"}, "Bader charge": -0.03}], "structure": {"elements, in order": "Al32Sc8Al41Sc16", "positions": [[13.0036, -2.3595, 6.5], [15.8933, -2.3595, 6.5], [11.5588, -4.7189, 7.3342], [4.3345, 0.0, 8.1684], [1.4448, 0.0, 8.1684], [14.4484, -2.3595, 9.0025], [13.0036, -4.7189, 9.8367], [4.3345, 2.3594, 9.8367], [18.783, -2.3595, 6.5], [10.1139, 4.7188, 6.5], [5.7794, 2.3594, 7.3342], [10.1139, 0.0, 8.1684], [7.2242, 0.0, 8.1684], [8.6691, 4.7188, 9.0025], [7.2242, 2.3594, 9.8367], [10.1139, 2.3594, 9.8367], [13.0036, 4.7188, 6.5], [4.3345, -2.3595, 6.5], [11.5588, 2.3594, 7.3342], [15.8933, 0.0, 8.1684], [13.0036, 0.0, 8.1684], [14.4484, 4.7188, 9.0025], [13.0036, 2.3594, 9.8367], [15.8933, 2.3594, 9.8367], [7.2242, -2.3595, 6.5], [10.1139, -2.3595, 6.5], [17.3381, 2.3594, 7.3342], [21.6727, 0.0, 8.1684], [18.783, 0.0, 8.1684], [8.6691, -2.3595, 9.0025], [18.783, 2.3594, 9.8367], [10.1139, -4.7189, 9.8367], [14.4484, -4.7189, 7.3342], [11.5588, -2.3595, 9.0025], [8.6691, 2.3594, 7.3342], [17.3381, -2.3595, 9.0025], [14.4484, 2.3594, 7.3342], [11.5588, 4.7188, 9.0025], [8.6691, -4.7189, 7.3342], [5.7794, -2.3595, 9.0025], [11.5587, 7.0876, 10.6663], [15.8956, -2.3711, 11.5583], [13.034, -2.3747, 11.5071], [14.4635, -4.7322, 12.426], [1.4659, -0.0032, 13.2568], [4.322, 0.0019, 13.2522], [11.5587, -2.231, 13.7811], [4.3701, 2.3187, 14.9692], [13.1582, -4.8115, 14.9643], [2.926, 0.0875, 15.6974], [5.7779, -0.008, 10.6541], [10.1224, 4.7192, 11.5462], [18.77, -2.3644, 11.5477], [8.6659, 2.3467, 12.4147], [7.2513, -0.0003, 13.2446], [10.0767, 0.0467, 13.2302], [17.3251, -2.4566, 14.1153], [10.1223, 2.3535, 14.9837], [7.2243, 2.3456, 14.9705], [8.6741, 0.1852, 15.702], [11.5587, -0.0075, 10.6639], [4.3475, -2.3645, 11.5475], [12.9952, 4.7192, 11.5462], [14.4514, 2.3466, 12.4147], [13.0408, 0.0467, 13.2303], [15.8662, -0.0003, 13.2447], [11.5588, 4.6522, 14.1409], [15.8931, 2.3455, 14.9705], [12.9952, 2.3535, 14.9836], [14.4435, 0.1852, 15.7019], [17.3397, -0.008, 10.6541], [10.0835, -2.3746, 11.507], [7.2219, -2.3711, 11.5584], [8.654, -4.732, 12.426], [18.7958, 0.0022, 13.2522], [21.6519, -0.0031, 13.257], [5.7925, -2.457, 14.1158], [9.9598, -4.8112, 14.9639], [18.7475, 2.3188, 14.9696], [20.1912, 0.0882, 15.6974], [0.0009, 3.9519, 16.1982], [2.892, 0.0025, 10.7403], [11.5586, -4.7262, 12.3973], [14.4025, -2.3387, 14.1489], [11.5588, 7.0451, 15.7193], [8.662, 0.0063, 10.7248], [5.7879, 2.3192, 12.3208], [8.6637, 4.7258, 14.0808], [5.808, -0.1012, 15.698], [14.4555, 0.0063, 10.7248], [11.5587, 2.3487, 12.3253], [14.4538, 4.7257, 14.0808], [11.5587, -0.1248, 15.6876], [20.2256, 0.0025, 10.7405], [17.3294, 2.3192, 12.3208], [8.715, -2.3385, 14.1488], [17.3096, -0.1011, 15.698]]}}}, {"form": 2, "energy, eV": {"r²SCAN": 0.26, "PBEsol": 0.14, "RPBE": 0.2}, "in r²SCAN": {"parts": [{"part": "Al adatom", "height over the top": 0.73, "straight beneath": "Al, 4.9 down", "neighbours": {"Al": "1 at 2.69, 1 at 2.72, 1 at 3.00", "Sc": "1 at 2.80, 1 at 2.91"}}], "its vibrations' entropy over form 1's, in k": 0.7, "its share of these defects at 300 °C": 0.02}}, {"form": 3, "energy, eV": {"r²SCAN": 0.61, "PBEsol": 0.57, "RPBE": 0.53}, "in r²SCAN": {"parts": [{"part": "Al adatom", "height over the top": 1.41, "straight beneath": "Al, 4.7 down", "neighbours": {"Al": "3 at 2.66"}}]}}], "hops, with energies likewise": [{"hop": 1, "from form": 2, "to form": 1, "moves": ["Al goes 1.52 Å"], "saddle, eV": {"r²SCAN": 0.26, "PBEsol": 0.15, "RPBE": 0.2}}, {"hop": 2, "from form": 2, "to form": 2, "moves": ["Al goes 3.16 Å"], "saddle, eV": {"r²SCAN": 0.76, "PBEsol": 0.66, "RPBE": 0.7}, "r²SCAN Vineyard prefactor from form 1, THz": 33.0}, {"hop": 3, "from form": 3, "to form": 2, "moves": ["Al goes 2.98 Å"], "saddle, eV": {"r²SCAN": 0.81, "PBEsol": 0.67, "RPBE": 0.7}, "r²SCAN Vineyard prefactor from form 1, THz": 15.0, "note": "To within 0.15 Å, its saddle is also that of hop 4, and they share its rate in the diffusion."}, {"hop": 4, "from form": 3, "to form": 1, "moves": ["Al goes 3.46 Å"], "saddle, eV": {"r²SCAN": 0.81, "PBEsol": 0.67, "RPBE": 0.7}, "r²SCAN Vineyard prefactor from form 1, THz": 15.0, "note": "To within 0.15 Å, its saddle is also that of hop 3, and they share its rate in the diffusion."}, {"hop": 5, "from form": 3, "to form": 2, "moves": ["Al goes 3.06 Å, from Al's site to off the sites", "Al goes 2.61 Å, from off the sites to Al's site"], "saddle, eV": {"r²SCAN": 1.49, "PBEsol": 1.31, "RPBE": 1.31}, "r²SCAN Vineyard prefactor from form 1, THz": 28.0, "note": "To within 0.15 Å, its saddle is also that of this hop in another orientation, and they share its rate in the diffusion."}], "directions": {"along [01-1]": {"the hops in one period of r²SCAN's route, each in some orientation and sense": [2, 1, 1], "limiting hop": {"r²SCAN": 2, "PBEsol": 2, "RPBE": 3}, "migration barrier, eV": {"r²SCAN": 0.76, "PBEsol": 0.66, "RPBE": 0.7, "spread": "0.11 eV, or 15% of their mean size"}, "activation energy, with its formation, eV": {"r²SCAN": 0.97, "PBEsol": 0.94, "RPBE": 0.89, "spread": "0.08 eV, or 8% of their mean size"}, "rates": {"r²SCAN unstable mode, i THz": 0.7, "r²SCAN Vineyard prefactor from form 1, in the fixed cell, THz": 33.0, "prefactor in a method with another limiting hop or lowest form, from r²SCAN's vibrations of those, as used, THz": {"RPBE": 15.0}, "log10 of the passages over one such saddle each way, per second, over the number of defects in the lowest form": {"100 °C": {"r²SCAN": 3.2, "PBEsol": 4.7, "RPBE": 3.8, "spread": 1.5}, "300 °C": {"r²SCAN": 6.8, "PBEsol": 7.8, "RPBE": 7.0, "spread": 1.0}, "400 °C": {"r²SCAN": 7.8, "PBEsol": 8.6, "RPBE": 8.0, "spread": 0.8}}}, "log10 of the defect's own diffusion coefficient at 300 °C, in cm²/s": {"r²SCAN": -7.6, "PBEsol": -6.8, "RPBE": -7.1}, "log10 of δD, in cm³/s": {"100 °C": {"r²SCAN": -22.2, "PBEsol": -21.7, "RPBE": -21.1, "spread": 1.1}, "300 °C": {"r²SCAN": -17.6, "PBEsol": -17.3, "RPBE": -16.9, "spread": 0.7}, "400 °C": {"r²SCAN": -16.3, "PBEsol": -16.0, "RPBE": -15.7, "spread": 0.6}}, "limiting saddle, in r²SCAN": {"moving atoms": [{"element": "Al", "off the straight line": 0.59, "neighbours": {"Sc": "1 at 2.80", "Al": "2 at 2.86, 1 at 3.16"}, "Bader charge": -0.16, "moment": 0.51}], "structure": {"elements, in order": "Al32Sc8Al41Sc16", "positions": [[13.0036, -2.3595, 6.5], [15.8933, -2.3595, 6.5], [11.5588, -4.7189, 7.3342], [4.3345, 0.0, 8.1684], [1.4448, 0.0, 8.1684], [14.4484, -2.3595, 9.0025], [13.0036, -4.7189, 9.8367], [4.3345, 2.3594, 9.8367], [18.783, -2.3595, 6.5], [10.1139, 4.7188, 6.5], [5.7794, 2.3594, 7.3342], [10.1139, 0.0, 8.1684], [7.2242, 0.0, 8.1684], [8.6691, 4.7188, 9.0025], [7.2242, 2.3594, 9.8367], [10.1139, 2.3594, 9.8367], [13.0036, 4.7188, 6.5], [4.3345, -2.3595, 6.5], [11.5588, 2.3594, 7.3342], [15.8933, 0.0, 8.1684], [13.0036, 0.0, 8.1684], [14.4484, 4.7188, 9.0025], [13.0036, 2.3594, 9.8367], [15.8933, 2.3594, 9.8367], [7.2242, -2.3595, 6.5], [10.1139, -2.3595, 6.5], [17.3381, 2.3594, 7.3342], [21.6727, 0.0, 8.1684], [18.783, 0.0, 8.1684], [8.6691, -2.3595, 9.0025], [18.783, 2.3594, 9.8367], [10.1139, -4.7189, 9.8367], [14.4484, -4.7189, 7.3342], [11.5588, -2.3595, 9.0025], [8.6691, 2.3594, 7.3342], [17.3381, -2.3595, 9.0025], [14.4484, 2.3594, 7.3342], [11.5588, 4.7188, 9.0025], [8.6691, -4.7189, 7.3342], [5.7794, -2.3595, 9.0025], [11.5592, 7.0785, 10.6537], [15.9106, -2.3679, 11.5086], [12.9863, -2.3679, 11.5087], [14.4485, -4.7532, 12.4165], [1.4569, 0.0053, 13.2444], [4.3225, 0.0053, 13.2444], [11.5467, -2.4157, 14.0579], [4.3569, 2.4104, 15.0195], [12.9813, -4.6679, 15.0196], [2.8897, 0.2083, 15.6688], [5.779, 0.0002, 10.6537], [10.1242, 4.7153, 11.5521], [18.7858, -2.3658, 11.5407], [8.6645, 2.3513, 12.4247], [7.2324, 0.0189, 13.2462], [10.0828, 0.0246, 13.2405], [17.3502, -2.4157, 14.0578], [10.1138, 2.3601, 14.9809], [7.2207, 2.37, 14.9727], [8.6614, 0.1821, 15.6919], [11.5544, 0.0021, 10.6509], [4.3449, -2.3658, 11.5639], [12.9932, 4.7125, 11.5639], [14.4484, 2.3448, 12.4391], [13.0114, 0.0185, 13.2279], [15.8855, 0.0185, 13.2279], [11.5568, 4.6417, 14.1404], [15.8869, 2.3348, 15.008], [13.01, 2.3349, 15.008], [14.4484, 0.087, 15.6428], [17.3425, 0.0021, 10.6509], [10.1111, -2.3658, 11.5408], [7.214, -2.363, 11.5521], [8.6736, -4.727, 12.4247], [18.8141, 0.0246, 13.2405], [21.6645, 0.0189, 13.2462], [5.7813, -2.4366, 14.1404], [10.1174, -4.7083, 14.9727], [18.7832, 2.36, 14.9809], [20.2355, 0.182, 15.6919], [14.4487, -2.8831, 16.7112], [2.8897, -0.0029, 10.7409], [11.5658, -4.739, 12.3365], [11.5652, 7.0342, 15.6998], [8.6634, 0.0045, 10.7347], [5.7723, 2.3392, 12.3364], [8.6707, 4.7588, 14.0917], [5.773, -0.0441, 15.6999], [14.4485, 0.0019, 10.7356], [11.5566, 2.3316, 12.3354], [14.4484, 4.7455, 14.1266], [11.543, -0.0866, 15.6835], [20.2335, 0.0045, 10.7346], [17.3403, 2.3316, 12.3354], [8.6674, -2.3194, 14.0917], [17.3538, -0.0868, 15.6835], [14.4485, -2.3419, 13.9624]]}}}, "across [01-1]": {"the hops in one period of r²SCAN's route, each in some orientation and sense": [5, 3], "limiting hop": {"r²SCAN": 5, "PBEsol": 5, "RPBE": 5}, "migration barrier, eV": {"r²SCAN": 1.49, "PBEsol": 1.31, "RPBE": 1.31, "spread": "0.18 eV, or 13% of their mean size"}, "form 1 isn't on this route, whose barrier from its own lowest form is, in eV": {"r²SCAN": 1.22, "PBEsol": 1.17, "RPBE": 1.11}, "activation energy, with its formation, eV": {"r²SCAN": 1.69, "PBEsol": 1.59, "RPBE": 1.5, "spread": "0.19 eV, or 12% of their mean size"}, "rates": {"r²SCAN unstable mode, i THz": 2.3, "r²SCAN Vineyard prefactor from form 1, in the fixed cell, THz": 28.0, "log10 of the passages over one such saddle each way, per second, over the number of defects in the lowest form": {"100 °C": {"r²SCAN": -6.6, "PBEsol": -4.2, "RPBE": -4.2, "spread": 2.4}, "300 °C": {"r²SCAN": 0.4, "PBEsol": 2.0, "RPBE": 1.9, "spread": 1.6}, "400 °C": {"r²SCAN": 2.3, "PBEsol": 3.7, "RPBE": 3.6, "spread": 1.4}}}, "log10 of the defect's own diffusion coefficient at 300 °C, in cm²/s": {"r²SCAN": -13.9, "PBEsol": -12.4, "RPBE": -12.4}, "log10 of δD, in cm³/s": {"100 °C": {"r²SCAN": -31.9, "PBEsol": -30.4, "RPBE": -29.3, "spread": 2.6}, "300 °C": {"r²SCAN": -23.9, "PBEsol": -22.9, "RPBE": -22.2, "spread": 1.7}, "400 °C": {"r²SCAN": -21.7, "PBEsol": -20.8, "RPBE": -20.2, "spread": 1.5}}, "limiting saddle, in r²SCAN": {"moving atoms": [{"element": "Al", "off the straight line": 0.73, "neighbours": {"Al": "1 at 2.48, 2 at 3.40", "Sc": "1 at 2.64, 2 at 3.09"}}, {"element": "Al", "off the straight line": 0.02, "neighbours": {"Al": "1 at 2.48, 2 at 2.54"}}], "structure": {"elements, in order": "Al32Sc8Al41Sc16", "positions": [[13.0036, -2.3595, 6.5], [15.8933, -2.3595, 6.5], [11.5588, -4.7189, 7.3342], [4.3345, 0.0, 8.1684], [1.4448, 0.0, 8.1684], [14.4484, -2.3595, 9.0025], [13.0036, -4.7189, 9.8367], [4.3345, 2.3594, 9.8367], [18.783, -2.3595, 6.5], [10.1139, 4.7188, 6.5], [5.7794, 2.3594, 7.3342], [10.1139, 0.0, 8.1684], [7.2242, 0.0, 8.1684], [8.6691, 4.7188, 9.0025], [7.2242, 2.3594, 9.8367], [10.1139, 2.3594, 9.8367], [13.0036, 4.7188, 6.5], [4.3345, -2.3595, 6.5], [11.5588, 2.3594, 7.3342], [15.8933, 0.0, 8.1684], [13.0036, 0.0, 8.1684], [14.4484, 4.7188, 9.0025], [13.0036, 2.3594, 9.8367], [15.8933, 2.3594, 9.8367], [7.2242, -2.3595, 6.5], [10.1139, -2.3595, 6.5], [17.3381, 2.3594, 7.3342], [21.6727, 0.0, 8.1684], [18.783, 0.0, 8.1684], [8.6691, -2.3595, 9.0025], [18.783, 2.3594, 9.8367], [10.1139, -4.7189, 9.8367], [14.4484, -4.7189, 7.3342], [11.5588, -2.3595, 9.0025], [8.6691, 2.3594, 7.3342], [17.3381, -2.3595, 9.0025], [14.4484, 2.3594, 7.3342], [11.5588, 4.7188, 9.0025], [8.6691, -4.7189, 7.3342], [5.7794, -2.3595, 9.0025], [11.5626, 7.0805, 10.6598], [15.9054, -2.3585, 11.5417], [12.9915, -2.3586, 11.5417], [14.4484, -4.7133, 12.4367], [1.4839, 0.0116, 13.2889], [4.2954, 0.0116, 13.2886], [11.5218, -2.3649, 14.0586], [4.5279, 2.5058, 14.9216], [12.81, -4.5721, 14.9218], [2.8893, -1.1339, 16.1636], [5.7755, 0.0023, 10.6598], [10.123, 4.7237, 11.5467], [18.7867, -2.3611, 11.5434], [8.672, 2.3587, 12.4226], [7.225, 0.0277, 13.2632], [10.0746, 0.0411, 13.2531], [17.375, -2.3649, 14.0589], [10.1236, 2.3735, 14.9893], [7.2856, 2.3889, 14.9638], [8.6571, 0.1796, 15.7038], [11.5574, 0.0028, 10.6561], [4.3583, -2.3593, 11.4956], [12.9796, 4.7191, 11.4958], [14.4485, 2.2944, 12.3594], [13.0178, 0.0126, 13.233], [15.8791, 0.0126, 13.233], [11.5757, 4.6899, 14.1234], [15.8761, 2.3481, 14.9687], [13.0205, 2.3482, 14.9689], [14.4484, 0.1705, 15.6856], [17.3395, 0.0027, 10.6561], [10.1101, -2.361, 11.5434], [7.215, -2.3544, 11.5468], [8.6661, -4.7195, 12.4227], [18.8222, 0.041, 13.253], [21.6719, 0.0275, 13.2632], [5.7623, -2.3882, 14.123], [10.0523, -4.6891, 14.9634], [18.773, 2.3736, 14.9892], [20.2393, 0.1795, 15.7036], [2.889, 1.3251, 16.4695], [2.8896, 0.0132, 10.7764], [11.5626, -4.7444, 12.3353], [14.4485, -2.3126, 14.0934], [11.612, 7.1026, 15.7388], [8.6678, 0.0071, 10.7404], [5.7755, 2.3339, 12.3353], [8.6994, 4.7693, 14.0813], [5.7257, 0.0238, 15.7386], [14.4484, -0.0095, 10.7186], [11.5662, 2.3525, 12.3457], [14.4485, 4.6228, 13.8838], [11.5568, -0.0503, 15.6917], [20.2291, 0.007, 10.7403], [17.3307, 2.3526, 12.3456], [8.6384, -2.3088, 14.0815], [17.3399, -0.0501, 15.6917]]}}}}, "for reference, copper's adatom on (111), calculated alike": {"migration barrier, eV": {"r²SCAN": 0.05, "PBEsol": 0.05, "RPBE": 0.05}, "activation energy, with its formation, eV": {"r²SCAN": 0.94, "PBEsol": 0.99, "RPBE": 0.75}}, "doubts": ["Some of these results are doubtful; see the notes after them."], "notes_on_the_results": {"doubts": ["The search found other magnetic states, lower by up to 0.07 eV in r²SCAN. Their energies are used, but their structures weren't relaxed again. r²SCAN tends to overstate metals' magnetism."]}, "run_times": ["r²SCAN relaxation of the crystal, and its stresses in each functional, in the DFT code (4 atoms): 18 s on 16 vCPUs (AMD EPYC).", "r²SCAN relaxation of the clean face in the DFT code (24 atoms): 15 s on 16 vCPUs (AMD EPYC).", "r²SCAN relaxation, 3 runs (96 to 97 atoms): 10 to 18 s each on one H100.", "r²SCAN single point, with a search for lower electronic states, in the DFT code (96 atoms): 28 s on one H100.", "PBEsol single point, with a search for lower electronic states, in the DFT code (96 atoms): 16 s on one H100.", "RPBE single point, with a search for lower electronic states, in the DFT code (96 atoms): 16 s on one H100.", "r²SCAN vibrations in the DFT code (96 atoms): 45 s on one H100.", "search for forms and paths on a learned potential, 2 runs (97 atoms): 678 to 1,020 s each on 16 vCPUs (AMD EPYC).", "r²SCAN single points on proposed structures in the DFT code, 3 runs (97 atoms): 155 to 199 s each on 16 vCPUs (AMD EPYC, Intel Xeon, Intel Xeon 6975P-C).", "r²SCAN relaxation, 3 runs (97 atoms): 31 to 69 s each on 16 vCPUs (AMD EPYC, Intel Xeon, Intel Xeon 6975P-C).", "r²SCAN climbing-image elastic band in the DFT code, 5 runs (97 atoms): 230 to 538 s each on 16 vCPUs (AMD EPYC, AMD EPYC 9755, Intel Xeon 6975P-C).", "r²SCAN climbing-image elastic band in the DFT code, 2 runs (97 atoms): 17 to 25 s each on one H100.", "r²SCAN single point, with a search for lower electronic states, in the DFT code, 8 runs (97 atoms): 349 to 1,404 s each on 16 vCPUs (AMD EPYC, AMD EPYC 9R45, Intel Xeon, Intel Xeon 6975P-C).", "PBEsol single point, with a search for lower electronic states, in the DFT code, 8 runs (97 atoms): 124 to 427 s each on 16 vCPUs (AMD EPYC, AMD EPYC 9755, Intel Xeon).", "RPBE single point, with a search for lower electronic states, in the DFT code, 8 runs (97 atoms): 135 to 576 s each on 16 vCPUs (AMD EPYC 9755, AMD EPYC 9R45, Intel Xeon, Intel Xeon 6975P-C).", "r²SCAN vibrations, for some of the atoms, in the DFT code, 9 runs (97 atoms): 1,009 to 3,495 s each on 16 vCPUs (AMD EPYC, AMD EPYC 9755, Intel Xeon, Intel Xeon 6975P-C, Intel Xeon Platinum 8488C)."]}